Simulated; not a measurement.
{"formula": "BaCuScSe3", "space_group": "Cmcm", "property": "refractive index and optical absorption", "method": {"name": "r²SCAN by independent particles, moved to HSE06's gap, without excitons, local fields, phonons or spin–orbit coupling", "program": "dft", "known_error": "In our tests on 54 crystals with direct gaps over 1.2 eV, it missed the refractive index measured below the gap by 3% on average, while Abbe numbers were about a quarter too high, and absorption near the edge was often only half the measured."}, "notes": ["The onsets share the error of HSE06's gap. In our tests on 80 compounds of Cu or Ag, HSE06 missed the measured gap by 0.35 eV on average, and was usually too narrow.", "Coordinates of k are in the reciprocal axes of the conventional cell.", "The remaining notes are on the crystal's structure and ground state.", "r²SCAN puts Cu's and Ag's filled d levels too high, so such a compound's gap is typically 0.6 to 1.1 eV too narrow, and can close."], "caution": "Some of these results are doubtful; see the notes after them.", "values": {"refractive_index_at_long_wavelengths": 2.68, "electronic_permittivity": 7.2, "refractive_index_at_589_nm": 3.01, "refractive_index_at_589_nm_by_polarisation": {"along a": 3.02, "along b": 2.9, "along c": 3.11}, "birefringence_at_long_wavelengths": 0.16, "birefringence_at_589_nm": 0.207, "abbe_number": null, "onset_of_direct_absorption_at_1_per_μm_eV": 2.16, "onset_above_band_gap_eV": 0.7, "onset_of_direct_absorption_at_10_per_μm_eV": 2.86, "direct_absorption_at_589_nm_per_μm": 0.82, "efficiency_of_an_ideal_solar_cell_0.5_μm_thick_by_direct_absorption_percent": 16.0}, "structure": {"cell": {"a": 4.061, "b": 13.928, "c": 10.247}, "sites": [["Ba", "4c", 0, 0.2525, 0.25], ["Cu", "4c", 0, 0.5329, 0.25], ["Sc", "4a", 0, 0, 0], ["Se", "4c", 0, 0.9345, 0.25], ["Se", "8f", 0, 0.3709, 0.5532]], "relaxed_in": "r²SCAN", "starting_structure": "a calculated one, made by putting other elements into a structure from the Materials Project or the Crystallography Open Database and relaxing it with the learned potential PET-OMat"}, "ground_state": {"method": "r²SCAN", "program": "dft", "energy_above_hull_meV_per_atom": 0, "magnetic_order": "none"}, "notes_on_the_results": {"notes": ["Every transition is moved up by 0.66 eV, which makes the least direct gap 1.75 eV, as in HSE06. The band gap in HSE06 is 1.46 eV, and without phonons nothing is absorbed between the two.", "The transition across r²SCAN's least direct gap, at the zone-boundary point k = (0, 1, 0), is weak: its Kane energy 2|p|²/m is 0.02 eV, as a mean over polarisations (0.05 along a, 0.00 along b and 0.00 along c). The first transition at that point whose mean Kane energy is 1 eV or more lies 1.40 eV higher.", "Direct absorption that is under 1 per μm, but can still matter in a thick piece, begins at the least direct gap of 1.75 eV.", "Some polarisation reaches 1 per μm at 1.82 eV, and at 2.51 eV all of them do, a spread of 0.70 eV. By axis, it is first reached at 1.82 eV along a, 2.17 eV along b and 2.51 eV along c.", "Up to 9 eV, the mean ε₂, smoothed, has peaks of 10 at 3.4 eV and 8.6 at 5.2 eV.", "Light of 589 nm lies above the direct gap, so the index there is the real part of a complex one, which we haven't tested and which can change fast with the wavelength. The mean index rises by 0.2912 from 656 to 486 nm, for an Abbe number of 6.9, which doesn't count, since the crystal absorbs at or near those wavelengths.", "Sunlight (AM1.5G) offers 30.6 mA/cm² above the band gap of 1.46 eV, of which a film 500 nm thick on a mirror, with no reflection at its front, absorbs 15.2 by direct transitions. With only the radiative loss of a perfect absorber with that gap, a film's efficiency would be 16.0%.", "Spin–orbit coupling, which is left out, narrows the band gap by 0.05 eV, and may move the onsets by as much."]}, "run_times": {"this_property": ["HSE06 single point with band energies (12 atoms, 81 k-points, bands at 3 k-points): 55 s on 16 vCPUs (AMD EPYC).", "r²SCAN single point with independent-particle optics, 2 runs (12 atoms, 120 k-points): 35 s (1 k-point for the optics, 39 empty bands) and 10 min (74 empty bands) on 4 vCPUs (AMD EPYC).", "Together these used 59 vCPU-minutes."]}}